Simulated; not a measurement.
{"formula": "Ca2YPt7P3", "space_group": "I-4m2", "property": "electric field gradients and quadrupole couplings", "method": {"name": "r²SCAN", "program": "dft", "known_error": "In our tests on 74 crystals, 83 quadrupole couplings of various elements lay typically 10% from the measured ones, and within 25% four times in five, though small ones can be far off."}, "notes": ["The gradients are for atoms at rest. Vzz is the tensor's principal value of largest size. A coupling is the size of eQVzz/h, for the isotope's tabulated quadrupole moment Q (Stone, IAEA, INDC(NDS)-0833, 2021). A site's number counts its element's sites in the structure's order.", "Spin–orbit coupling is left out, which can move the gradients at and beside Pt. In our tests it moved some heavy elements' by next to nothing, and Bi's in Bi₂Se₃ by over half."], "caution": "Some of these results are doubtful; see the notes after them.", "structure": {"cell": {"a": 4.085, "c": 27.319}, "sites": [["Ca", "4e", 0, 0, 0.1688], ["Y", "2a", 0, 0, 0], ["Pt", "2b", 0, 0, 0.5], ["Pt", "4e", 0, 0, 0.2914], ["Pt", "4f", 0, 0.5, 0.0769], ["Pt", "4f", 0, 0.5, 0.5782], ["P", "2c", 0, 0.5, 0.25], ["P", "4e", 0, 0, 0.375]], "relaxed_in": "r²SCAN", "starting_structure": "a guess, made by putting other elements into another crystal's structure, and relaxing or resizing it with learned potentials"}, "values": {"sites": {"Ca": {"Vzz_1e21_V_per_m2": 0.42, "asymmetry": 0.57, "Vzz_axis": "at right angles to c", "isotope": "43Ca", "quadrupole_coupling_size_MHz": 0.417, "highest_NQR_line_MHz": 0.086}, "Y": {"Vzz_1e21_V_per_m2": 0.3, "asymmetry": 0.0}, "Pt1": {"Vzz_1e21_V_per_m2": null}, "Pt2": {"Vzz_1e21_V_per_m2": null}, "Pt3": {"Vzz_1e21_V_per_m2": null}, "Pt4": {"Vzz_1e21_V_per_m2": null}, "P1": {"Vzz_1e21_V_per_m2": 1.89, "asymmetry": 0.0}, "P2": {"Vzz_1e21_V_per_m2": -0.84, "asymmetry": 0.71}}}, "ground_state": {"method": "r²SCAN", "program": "dft", "energy_above_hull_meV_per_atom": 0, "magnetic_order": "none"}, "notes_on_the_results": {"notes": ["In 10²¹ V/m², Vzz comes out as −10.2 (asymmetry 0.00) at Pt1, +43.3 (asymmetry 0.56) at Pt2, +1.36 (asymmetry 0.94) at Pt3 and −2.42 (asymmetry 0.58) at Pt4. That isn't given as a value, since it's what is left of large parts that cancel, on which our codes have disagreed.", "At Y, P1 and P2, a coarser mesh of k-points may change the gradient by up to a quarter, or by 0.04 × 10²¹ V/m² where it is small.", "Where the asymmetry is near 1, Vzz's sign and axis say little."]}, "run_times": {"this_property": ["r²SCAN single point with electric field gradients (13 atoms, 1,024 k-points): 25 s on 16 vCPUs (AMD EPYC).", "r²SCAN single point with electric field gradients (13 atoms, 400 k-points): 38 s on 4 vCPUs (AMD EPYC).", "Together these used 9.2 vCPU-minutes."]}}